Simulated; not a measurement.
{"formula": "Zn2MnO4", "space_group": "P4_322", "property": "phonon spectrum", "method": {"name": "harmonic phonons by finite displacements in r²SCAN+U", "program": "The DFT code for the forces and phonopy 4.13 for the interpolation, with our own scripts for the force constants and sums", "known_error": "In our tests of r²SCAN on magnetic insulators, mostly with a U, the highest optical frequency at Γ, without any longitudinal shift, was typically 1% from the measured one and at worst 35% (17 crystals), and the entropy, which lacks the spins' part, up to 22% too low (4)."}, "notes": ["The force constants are from frozen waves at 6 distinct wavevectors, on a superlattice that is at least 11 Å across.", "The LO–TO splitting is from Born charges and ε∞ found by perturbation theory with PBEsol+U, on the crystal as relaxed in PBEsol+U, with a U of 3.9 eV on Mn, so the longitudinal modes and the highest frequency are less sure than the rest.", "The sums over the modes are given whether or not the crystal survives to each temperature, and leave out anharmonicity, thermal expansion and the spins' part.", "An instability between the calculated wavevectors could be missed, as could a weak one to a uniform strain.", "The Debye temperature is that of a Debye spectrum with the same mean frequency, and can lie far from the usual one, which rests on the sound waves.", "The dispersion's lines are in the reciprocal axes of the conventional cell, and run from Γ up to the wave that doubles the primitive cell. A point with * is interpolated, which is least sure for the lowest branches, and can make a real mode imaginary. At ζ = 0 the longitudinal modes have their shift for that direction.", "The remaining notes are on the crystal's structure and ground state.", "In our tests on oxides, the gap in r²SCAN with a U missed measured ones by 0.5 eV on average, and was about as often too wide as too narrow.", "r²SCAN+U can choose the wrong magnetic order, or give one to a crystal that really has none."], "values": {"has_imaginary_modes": false, "highest_frequency_cm-1": 694, "optical_frequencies_at_gamma_cm-1": [105, 115, 115, 119, 119, 119, 142, 154, 155, 156, 156, 161, 161, 167, 168, 172, 172, 182, 182, 188, 188, 210, 230, 230, 261, 276, 279, 283, 283, 298, 299, 300, 300, 315, 316, 342, 342, 344, 360, 360, 380, 388, 391, 391, 397, 422, 438, 439, 439, 446, 448, 448, 474, 474, 479, 482, 496, 497, 511, 514, 514, 529, 529, 531, 540, 552, 564, 572, 577, 577, 596, 599, 613, 613, 614, 639, 639, 655, 655, 665, 686], "frequencies_at_zone_boundary_cm-1": {"Z": [74, 74, 74, 74, 117, 117, 118, 118, 132, 132, 141, 141, 160, 160, 160, 160, 165, 165, 167, 167, 184, 184, 186, 186, 213, 213, 259, 259, 263, 263, 289, 289, 300, 300, 307, 307, 325, 325, 330, 330, 360, 360, 368, 368, 387, 387, 416, 416, 435, 435, 436, 436, 444, 444, 462, 462, 481, 481, 491, 491, 510, 510, 515, 515, 528, 528, 543, 543, 565, 565, 567, 567, 590, 590, 600, 600, 630, 630, 652, 652, 668, 668, 680, 680], "X": [79, 85, 98, 101, 107, 119, 121, 123, 136, 140, 149, 152, 158, 159, 160, 163, 166, 168, 179, 180, 190, 194, 196, 202, 221, 223, 242, 258, 268, 271, 274, 290, 297, 304, 308, 316, 318, 327, 334, 338, 339, 361, 369, 383, 388, 395, 399, 407, 413, 416, 440, 446, 449, 450, 469, 474, 479, 482, 482, 487, 489, 495, 522, 523, 528, 541, 542, 553, 560, 569, 570, 571, 573, 596, 604, 607, 613, 626, 651, 653, 664, 669, 679, 692], "R": [85, 85, 90, 90, 108, 108, 115, 115, 128, 128, 152, 152, 154, 154, 160, 160, 183, 183, 184, 184, 188, 188, 211, 211, 240, 240, 244, 244, 251, 251, 277, 277, 299, 299, 309, 309, 327, 327, 340, 340, 362, 362, 369, 369, 382, 382, 404, 404, 417, 417, 439, 439, 447, 447, 466, 466, 479, 479, 486, 486, 496, 496, 526, 526, 536, 536, 552, 552, 561, 561, 577, 577, 578, 578, 594, 594, 628, 628, 646, 646, 670, 670, 692, 692], "M": [91, 107, 107, 108, 114, 114, 125, 134, 145, 147, 153, 153, 160, 164, 167, 167, 172, 186, 187, 187, 196, 196, 214, 217, 219, 246, 247, 247, 256, 270, 270, 273, 295, 299, 308, 308, 317, 337, 337, 340, 351, 351, 374, 399, 399, 400, 400, 401, 414, 425, 426, 426, 459, 460, 460, 471, 481, 481, 484, 484, 487, 508, 520, 520, 543, 547, 547, 552, 553, 577, 577, 578, 583, 583, 596, 600, 620, 635, 635, 650, 658, 660, 660, 678], "A": [107, 107, 113, 113, 120, 120, 125, 125, 140, 140, 144, 144, 164, 164, 165, 165, 170, 170, 186, 186, 207, 207, 212, 212, 244, 244, 254, 254, 256, 256, 269, 269, 301, 301, 306, 306, 318, 318, 331, 331, 367, 367, 378, 378, 396, 396, 409, 409, 418, 418, 425, 425, 460, 460, 464, 464, 481, 481, 482, 482, 490, 490, 531, 531, 547, 547, 549, 549, 561, 561, 571, 571, 580, 580, 606, 606, 617, 617, 645, 645, 662, 662, 677, 677]}, "dispersion_cm-1": {"(ζ, 0, 0)": {"ζ = 0": [0, 0, 0, 105, 115, 115, 119, 119, 119, 142, 154, 155, 156, 158, 161, 161, 167, 168, 172, 173, 182, 183, 188, 188, 210, 230, 231, 261, 276, 279, 283, 290, 298, 299, 300, 315, 316, 318, 342, 344, 344, 360, 361, 380, 388, 391, 391, 397, 422, 438, 439, 444, 446, 448, 467, 474, 477, 479, 482, 496, 497, 511, 514, 516, 529, 531, 540, 552, 563, 564, 572, 577, 596, 599, 605, 613, 614, 627, 639, 652, 655, 665, 672, 686], "ζ = 1/4*": [43, 55, 96, 106, 110, 115, 118, 124, 129, 138, 142, 156, 158, 159, 160, 163, 164, 166, 174, 180, 180, 183, 189, 200, 218, 237, 248, 255, 263, 272, 287, 287, 298, 298, 306, 312, 321, 324, 336, 340, 342, 360, 365, 381, 389, 392, 393, 404, 418, 430, 438, 444, 448, 449, 469, 471, 479, 481, 488, 489, 493, 495, 518, 518, 533, 538, 540, 555, 557, 563, 571, 580, 583, 596, 605, 607, 614, 634, 643, 654, 660, 664, 675, 688], "ζ = 1/2": [79, 85, 98, 101, 107, 119, 121, 123, 136, 140, 149, 152, 158, 159, 160, 163, 166, 168, 179, 180, 190, 194, 196, 202, 221, 223, 242, 258, 268, 271, 274, 290, 297, 304, 308, 316, 318, 327, 334, 338, 339, 361, 369, 383, 388, 395, 399, 407, 413, 416, 440, 446, 449, 450, 469, 474, 479, 482, 482, 487, 489, 495, 522, 523, 528, 541, 542, 553, 560, 569, 570, 571, 573, 596, 604, 607, 613, 626, 651, 653, 664, 669, 679, 692]}, "(ζ, ζ, 0)": {"ζ = 0": [0, 0, 0, 105, 115, 115, 119, 119, 119, 142, 154, 155, 156, 158, 161, 161, 167, 168, 172, 173, 182, 183, 188, 188, 210, 230, 231, 261, 276, 279, 283, 290, 298, 299, 300, 315, 316, 318, 342, 344, 344, 360, 361, 380, 388, 391, 391, 397, 422, 438, 439, 444, 446, 448, 467, 474, 477, 479, 482, 496, 497, 511, 514, 516, 529, 531, 540, 552, 563, 564, 572, 577, 596, 599, 605, 613, 614, 627, 639, 652, 655, 665, 672, 686], "ζ = 1/4*": [72, 77, 104, 111, 115, 119, 124, 128, 134, 140, 140, 148, 153, 158, 160, 164, 173, 173, 176, 179, 179, 188, 197, 202, 220, 249, 250, 256, 257, 265, 281, 282, 292, 299, 312, 315, 321, 329, 331, 340, 343, 362, 366, 384, 387, 394, 399, 404, 420, 430, 434, 441, 450, 452, 466, 472, 476, 482, 485, 490, 493, 497, 517, 527, 527, 536, 543, 553, 561, 571, 573, 575, 580, 596, 605, 607, 610, 638, 648, 651, 656, 661, 674, 684], "ζ = 1/2": [91, 107, 107, 108, 114, 114, 125, 134, 145, 147, 153, 153, 160, 164, 167, 167, 172, 186, 187, 187, 196, 196, 214, 217, 219, 246, 247, 247, 256, 270, 270, 273, 295, 299, 308, 308, 317, 337, 337, 340, 351, 351, 374, 399, 399, 400, 400, 401, 414, 425, 426, 426, 459, 460, 460, 471, 481, 481, 484, 484, 487, 508, 520, 520, 543, 547, 547, 552, 553, 577, 577, 578, 583, 583, 596, 600, 620, 635, 635, 650, 658, 660, 660, 678]}, "(0, 0, ζ)": {"ζ = 0": [0, 0, 0, 105, 115, 117, 119, 119, 119, 142, 154, 156, 156, 156, 161, 161, 167, 168, 172, 172, 182, 182, 188, 188, 225, 230, 230, 263, 276, 279, 283, 283, 298, 300, 300, 307, 315, 316, 342, 342, 344, 360, 360, 380, 388, 391, 391, 418, 422, 439, 439, 444, 446, 448, 448, 474, 474, 482, 496, 497, 511, 514, 514, 519, 529, 529, 531, 540, 560, 564, 572, 577, 577, 599, 613, 613, 614, 639, 639, 655, 655, 656, 665, 686], "ζ = 1/4*": [39, 40, 64, 98, 101, 117, 117, 123, 123, 142, 147, 154, 157, 158, 164, 164, 165, 167, 167, 171, 179, 181, 186, 191, 211, 222, 251, 258, 269, 271, 285, 287, 296, 304, 308, 311, 312, 319, 335, 344, 350, 351, 375, 376, 380, 388, 404, 418, 426, 436, 441, 442, 445, 445, 451, 472, 475, 483, 495, 495, 507, 512, 518, 519, 520, 532, 539, 541, 560, 562, 574, 575, 580, 599, 602, 605, 619, 639, 643, 662, 662, 662, 667, 684], "ζ = 1/2": [74, 74, 74, 74, 117, 117, 118, 118, 132, 132, 141, 141, 160, 160, 160, 160, 165, 165, 167, 167, 184, 184, 186, 186, 213, 213, 259, 259, 263, 263, 289, 289, 300, 300, 307, 307, 325, 325, 330, 330, 360, 360, 368, 368, 387, 387, 416, 416, 435, 435, 436, 436, 444, 444, 462, 462, 481, 481, 491, 491, 510, 510, 515, 515, 528, 528, 543, 543, 565, 565, 567, 567, 590, 590, 600, 600, 630, 630, 652, 652, 668, 668, 680, 680]}}, "density_of_states": {"bin_width_cm-1": 40, "percent_of_modes": [0, 1, 6, 9, 11, 3, 6, 6, 6, 6, 6, 7, 6, 7, 7, 4, 6, 1]}, "mean_frequency_cm-1": 366, "mean_frequency_by_element_cm-1": {"Zn": 183, "Mn": 343, "O": 463}, "debye_temperature_of_the_mean_frequency_K": 702, "widest_gap_cm-1": 0, "zero_point_energy_meV_per_atom": 68.0, "vibrational_free_energy_meV_per_atom": {"50 K": 68, "100 K": 67, "200 K": 59, "298 K": 44, "600 K": -38, "1000 K": -201}, "vibrational_entropy_J_per_K_mol_atoms": {"50 K": 0.8, "100 K": 3.9, "200 K": 11.3, "298 K": 18.0, "600 K": 32.9, "1000 K": 45.1}, "isochoric_heat_capacity_J_per_K_mol_atoms": {"50 K": 2.3, "100 K": 7.0, "200 K": 14.7, "298 K": 18.9, "600 K": 23.1, "1000 K": 24.3}, "isochoric_specific_heat_at_298_K_J_per_g_K": 0.53, "mean_on_site_force_constant_N_per_m": {"Zn": 159, "Mn": 457, "O": 220}, "rms_displacement_along_one_axis_at_298_K_Å": {"Zn": 0.076, "Mn": 0.057, "O": 0.071}, "rms_displacement_along_one_axis_at_0_K_Å": {"Zn": 0.041, "Mn": 0.034, "O": 0.052}, "rms_displacement_by_axis_at_298_K_Å": {"Zn": {"c": 0.077, "perpendicular to c": 0.075}, "Mn": {"c": 0.057, "perpendicular to c": 0.057}, "O": {"c": 0.073, "perpendicular to c": 0.071}}}, "structure": {"cell": {"a": 5.926, "c": 8.234}, "sites": [["Zn", "4a", 0, 0.2451, 0], ["Zn", "4c", 0.25, 0.25, 0.625], ["Mn", "4b", 0.5, 0.2523, 0], ["O", "8d", 0.0318, 0.271, 0.2522], ["O", "8d", 0.2686, 0.4833, 0.0185]], "relaxed_in": "r²SCAN+U (U = 1.7 eV on Mn)", "starting_structure": "a guess, made by putting other elements into another crystal's structure, and relaxing or resizing it with learned potentials"}, "ground_state": {"method": "r²SCAN+U", "program": "dft", "energy_above_hull_meV_per_atom": 0, "magnetic_order": "antiferromagnetic"}, "notes_on_the_results": {"notes": ["The optical frequencies at Γ are without the shift of the longitudinal modes, which takes none above the highest.", "The zone's boundary is listed only where a wave doubles the cell. The softest mode there has 62% of its kinetic energy on Zn, 21% on O and 17% on Mn, and moves the atoms mostly perpendicular to c. Zn moves furthest.", "The spectrum has no gap wider than 6 cm⁻¹.", "The forces are those of its calculated antiferromagnetic order at 0 K."]}, "run_times": {"this_property": ["r²SCAN+U single point, 101 runs (spin-polarised): from 51 s (56 atoms, 64 k-points) to 3.4 min (112 atoms, 32 k-points) on 16 vCPUs, summing to 3.4 h.", "PBEsol+U single point (56 atoms, 3×3×3 k-mesh, spin-polarised): 38 s on 4 vCPUs (AMD EPYC).", "PBEsol+U single point (56 atoms, 5×5×5 k-mesh, spin-polarised): 38 s on 16 vCPUs (AMD EPYC).", "PBEsol+U relaxation (56 atoms, 3×3×3 k-mesh, spin-polarised, 5 steps): 22 s on 16 vCPUs (AMD EPYC).", "PBEsol+U single point with band energies, 2 runs (56 atoms, 5×5×5 k-mesh, spin-polarised): 60 s (bands at 52 k-points) and 1.7 min (bands at 47 k-points) on 16 vCPUs (AMD EPYC).", "PBEsol+U DFPT permittivity and Born charges with their ground state (56 atoms, 36 k-points, further k-points of its own for the field's response, spin-polarised): 1.9 min on 16 vCPUs (AMD EPYC).", "phonopy, phonon spectrum and thermal properties from given force constants (28 atoms): 5 s on 4 vCPUs (AMD EPYC).", "phonopy, phonon density of states from given force constants (28 atoms): 2 s on 4 vCPUs (Intel Xeon).", "phonopy, phonon dispersion from given force constants (28 atoms): 2 s on 4 vCPUs (Intel Xeon).", "Together these used 56 vCPU-hours."]}}